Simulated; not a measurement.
{"formula": "Ni6RhIr", "space_group": "P-6m2", "property": "magnetic ground state among collinear orders", "method": {"name": "r²SCAN", "program": "dft", "known_error": "On metals of V to Ni other than oxides and halides in our tests, it told rightly whether a magnet has a net moment or is an antiferromagnet in 82 of 96, made strong magnets' net moments 14% too large on average, and gave moments to 13 of 22 that have no magnetic order. Its competing phases and elements may have used any of our builds. Put on one zero, their energies agreed within 0.13 meV per atom in nine of ten, but about one magnetic run in fifty ended in another state."}, "notes": ["The moments are spins alone, and a site's is that within a sphere whose radius is about 0.4 of its atom's shortest bond.", "A label such as Ni1 counts that element's sites, in the structure's order.", "The values with spin–orbit coupling rest on a further run, with no atom moved and the spins started along c. All the others leave it out.", "Moments that are too large can reverse the polarisation's sign, as they do in iron.", "In our tests r²SCAN made most magnetic metals' net moments too large, a few by over half. A weak moment can be several times too large, and even a large one may not be real.", "The magnetic orders were compared without spin–orbit coupling, which is strong on Rh and Ir, and can change which is lowest."], "caution": "Some of these results are doubtful; see the notes after them.", "structure": {"cell": {"a": 5.084, "c": 4.133}, "sites": [["Ni", "3j", 0.5022, 0.4978, 0], ["Ni", "3k", 0.8303, 0.1697, 0.5], ["Rh", "1a", 0, 0, 0], ["Ir", "1d", "1/3", "2/3", 0.5]], "relaxed_in": "r²SCAN", "starting_structure": "a calculated one from the Alexandria database"}, "values": {"magnetic_order": "ferromagnetic", "kind_of_order_is_decided_in_this_method": true, "net_moment_μB_per_formula_unit": 6.89, "magnetisation_T": 0.87, "site_moments_μB": {"Ni1": 0.91, "Ni2": 0.91, "Rh": 0.99, "Ir": 0.84}, "spin_polarisation_at_fermi_level_percent": -80, "with_spin_orbit": {"sizes_of_spin_moments_μB": {"Ni": 0.92, "Rh": 0.99, "Ir": 0.84}, "net_spin_moment_μB_per_formula_unit": 6.97}, "without_it_on_the_same_k_points": {"sizes_of_spin_moments_μB": {"Ni": 0.94, "Rh": 1.0, "Ir": 0.88}, "net_spin_moment_μB_per_formula_unit": 7.13}, "list_of_orders": [{"order": "parallel spins", "energy_meV_per_magnetic_atom": 0}, {"order": "no moments", "energy_meV_per_magnetic_atom": 80}]}, "ground_state": {"method": "r²SCAN", "program": "dft", "energy_above_hull_meV_per_atom": 35}, "notes_on_the_results": {"notes": ["By their coarse meshes of k-points, the list's energies can be several meV off.", "The polarisation is averaged over about 0.1 eV, and is negative since it favours the minority spin.", "This is the lowest state found from ten collinear starts. The list's distances and energies, per Ni or Rh or Ir atom, are from rougher runs with fewer k-points, on the structure relaxed from parallel spins. With the two compared states relaxed and with the full k-points, the best other state lies 75 meV per Ni or Rh or Ir atom higher."]}}